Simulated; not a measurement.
{"formula": "UCuP2", "space_group": "I4/mmm", "property": "Bader charges", "method": {"name": "r²SCAN, with Bader's analysis of the density", "program": "our DFT code", "known_error": "In our tests on over 100 crystals, our DFT code's and VASP's mean charges of an element differed by 0.01 e in the median, and by about 0.3 e at most, in perchlorates, where our DFT code's match a calculation with all the electrons."}, "notes": ["Sites are numbered by element in the order of the structure's list, and are given only where an element's atoms differ by 0.05 e or more.", "A Bader charge is not an oxidation state: in a salt it's usually smaller, and in an alloy it also counts how the atoms share the space.", "Our own script averages the atoms' charges, and gives any maximum of the density on a bond between two like atoms of a non-metal or metalloid to those atoms.", "Electrons between the atoms, as in an electride, count as an atom's unless the density has a maximum there.", "The values leave out spin–orbit coupling.", "The remaining notes are on the crystal's structure and ground state.", "A partly filled 5f shell has several states in r²SCAN, and a calculation can end in one that is up to 0.1 eV per atom above the lowest, with another gap and another ranking of the magnetic orders. In our tests, r²SCAN's volumes for metals with moments on uranium ran from 4% too small to 7% too large.", "DFT can miss strong correlation in the 5f bands of uranium, so the real states at the Fermi level may be quite different.", "r²SCAN can give a metal moments that are too large, or that the real one lacks, and can choose the wrong order."], "caution": "The crystal's structure or ground state is in some doubt; see the notes after the results.", "values": {"mean_charges_e": {"U": 1.66, "Cu": 0.19, "P": -0.92}, "charges_of_unlike_sites_e": {"P1": -0.71, "P2": -1.13}, "mean_basin_volumes_Å3": {"U": 19.1, "Cu": 11.6, "P": 18.7}}, "structure": {"cell": {"a": 3.776, "c": 19.109}, "sites": [["U", "4e", 0, 0, 0.1104], ["Cu", "4d", 0, 0.5, 0.25], ["P", "4c", 0, 0.5, 0], ["P", "4e", 0, 0, 0.3265]], "relaxed_in": "r²SCAN", "starting_structure": "a calculated one from the Materials Project"}, "ground_state": {"method": "r²SCAN", "program": "our DFT code", "energy_above_hull_meV_per_atom": 17, "magnetic_order": "ferromagnetic"}, "notes_on_the_results": {"notes": ["The remaining notes are on the crystal's structure and ground state.", "Another structure of this formula, one built by analogy in space group P4/nmm, lies 5 meV per atom below the crystal.", "The ground state's moments on uranium are the spins alone, without the orbital moments that spin–orbit coupling brings. The real moments on uranium, and their order, may be quite different, and in many such metals they vanish."]}, "run_times": {"this_property": ["Our DFT code, r²SCAN single point with Bader charges (8 atoms, 784 k-points, spin-polarised): 1.8 min on 4 vCPUs (AMD EPYC)."]}}